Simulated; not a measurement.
{"defect": "Ga in place of Si", "place": "1.9 Å into the amorphous SiO₂ from interface 1, amorphous InGaZnO₄ under amorphous SiO₂", "stack": "amorphous SiO₂ on amorphous InGaZnO₄", "series": ["Ga on the Si site of amorphous SiO₂ in a stack of amorphous SiO₂ on amorphous InGaZnO₄, by its depth at interface 1, amorphous InGaZnO₄ under amorphous SiO₂"], "model": "The clean cell has 245 atoms and is 11.0 × 11.0 Å in the plane. It repeats 14 Å of amorphous InGaZnO₄ and 12 Å of amorphous SiO₂, with no vacuum. The periodic stack has 14 Å of amorphous InGaZnO₄ and 12 Å of amorphous SiO₂, with two abrupt interfaces and no hydrogen. Both glasses were melted and quenched together, with walls to keep their cations from mixing, on the learned potential NEP89, and then annealed on the learned potential PET-MAD, while a restraint kept the layers from polarising along the normal. This one was chosen from 8 that r²SCAN relaxed, by their energies, gaps, built-in fields and odd coordinations. r²SCAN aged it by keeping whichever of 644 local disturbances lowered it, and relaxed its atoms and its period at a fixed area. The disorder of so small a cell leaves a built-in field of about 0.6 V/nm in the amorphous SiO₂, in r²SCAN. It is one model of many possible local structures.", "method": "Plane-wave PAW DFT in our DFT code, with waves that fade out about a cutoff of 510 eV and end at 561, the one k-point (¼, ¼, ¼) and 0.01 eV of Gaussian smearing. The meta-GGA r²SCAN and the screened hybrid HSE06 each relaxed all the atoms, at a fixed lattice. The learned potential PET-MAD, which knows no charge, relaxed 48 starts near this site and proposed 11 forms. Rough neutral single points, and then the relaxed states' orbitals, suggested which charges could be stable with the Fermi level between about -0.5 and 4.2 eV on HSE06's scale below. No charge past ±4 was tried, nor past ±2 in a cell that differs from the clean one only by an O atom or an added H. r²SCAN relaxed the likeliest forms, and some that were built by rule, with the charge +3, +2, +1, 0 or −1. In each charge that it held, it also relaxed any new form among the lowest two that another learned potential found from those forms and 32 or more distortions. That search had two rounds, whose starts and forms are counted together, repeats included. The second had more and other distortions, and handed up to twice as many forms to r²SCAN. HSE06 relaxed the lowest of them and further starts, with the charge +1, 0 or −1. Each charge's lowest state was then solved again, in every functional, with a free spin and a search for lower electronic states. A charge counts only if it stays at the defect. Its periodic images are removed by this study's own solution of Komsa and Pasquarello's model, with a Gaussian charge and a fitted dipole between layers of calculated permittivity, lined up at the far atoms. As a check, HSE06 relaxed each state again in a cell of twice the area, without that search. A layer's band edges are calculated apart, in the same functional on a k-mesh, and lined up by the potential at its inner atoms. They are the bulk material's, and lack a thin layer's confinement, though a monolayer's are those of the lone sheet. A crystal's have r²SCAN's shift from spin–orbit coupling, which nothing else has, and a glass's lie in the tails of its bands. No energy has vibrations or temperature.", "known_errors": "Against 10 measured levels of dangling bonds at Si and SiC under SiO₂, HSE06 was 0.58 eV off on average (28% of the gap). That failed our check, as it did no better between like cases than predicting no change. On Si its +1/0 levels were on average 0.31 eV too low (28%), and its 0/−1 levels 0.13 eV too high (12%). On SiC those of a C adatom over a second-layer C, which may not be the measured centre, were 2.01 eV too high (62%). Against 46 measured levels of main-group defects in bulk crystals, placed in the middle of such stacks' channels, HSE06 gave a value for 43, and was 0.13 eV off on average (7% of the gap). That missed our marks, but beat predicting no change between like cases. Against 24 measured levels of transition metals placed likewise, HSE06 was 0.18 eV off on average (13% of the gap). That passed our check. Against 9 measured levels in insulators, which are less surely assigned, HSE06 gave a value for 7, and was 0.54 eV off on average (8% of the insulator's calculated gap), mostly too low. That missed our marks, but beat predicting no change between like cases. Against 36 measured valence offsets at insulators, HSE06 was 0.73 eV off on average (36% of their size), mostly too low. That missed our marks, but beat predicting no change between like cases. HSE06's isotropic hyperfine couplings were a median of 22% from 9 measured ones. That missed our marks, but beat predicting no change between like cases. This stack's HSE06 barrier for holes from amorphous InGaZnO₄ into amorphous SiO₂, as a mean over its interfaces, is 0.81 eV (51%) under one laboratory's measurement. A 4×4 k-mesh moved r²SCAN's formation energies of seven defects by up to 0.03 eV (about 1%) in a stack on Si that is 12 Å wide, and a Si vacancy's by 0.18 eV (about 5%) in one of 11 Å. The search for forms had one round unless the method says two, and it can miss a lower one, above all in a glass. After one round, a harder search put some charge over 0.1 eV lower in r²SCAN in 18 of 70 random defects, by 0.55 eV on average (19% of those formation energies) and up to 1.3. After two, a third round did so in 8 of 50 others, by 0.47 eV on average (23% of those formation energies) and up to 1.0. A state with fewer than two unpaired electrons had our DFT code's light search for lower electronic states, and its standard one lowered none of 180 such states. In 139 defects, VASP's r²SCAN levels on the same structures differed by 0.02 eV on average (0.8% of the first layer's HSE06 gap).", "notes": ["The defect may have further levels in its own layer's wider gap, since a charge whose orbital lies in the bands of amorphous InGaZnO₄ can't be kept on it here."], "conventions": "Edges, levels and orbitals count from each functional's own valence edge of amorphous InGaZnO₄, where that layer comes nearest to the defect. A formation energy has the Fermi level there, and exchanges atoms with α-Ga and Si. A solid element has its r²SCAN structure, a dense k-mesh, and no spin unless it's Cr, Mn, Fe, Co or Ni. A hybrid's energy for a metal is a doubtful zero, as the program often warned there of an unstable state, and its search lowered Co and Ni by 0.1 to 0.3 eV an atom. Atoms keep their numbers in the clean stack. The near atoms' places count from the defect's centre, with z across the layers. Each is at its periodic image nearest that, so a bond may cross the cell's edge. An IAO charge is an atom's charge in our DFT code's intrinsic atomic orbitals. A distortion includes any shift of whole layers against each other, which so small a cell can exaggerate.", "the_site_in_the_clean_stack_in_HSE06": {"atoms": [{"atom": "Si149", "bonds_angstrom": ["O 1.569", "O 1.611", "O 1.634", "O 1.661"], "bond_angles_degrees": [99.0, 110.0, 110.4, 110.4, 110.7, 115.9], "iao_charge": 1.76}]}, "band_edges_eV": {"HSE06": {"amorphous InGaZnO₄": {"valence": 0.0, "conduction": 2.62}, "amorphous SiO₂": {"valence": -0.51, "conduction": 6.97}}, "HISS": {"amorphous InGaZnO₄": {"valence": 0.0, "conduction": 3.55}, "amorphous SiO₂": {"valence": -0.64, "conduction": 7.9}}, "TASK": {"amorphous InGaZnO₄": {"valence": 0.0, "conduction": 2.47}, "amorphous SiO₂": {"valence": -0.71, "conduction": 7.79}}, "r²SCAN": {"amorphous InGaZnO₄": {"valence": 0.0, "conduction": 1.51}, "amorphous SiO₂": {"valence": -0.53, "conduction": 5.83}}}, "lowest held charges as the Fermi level rises through the gap of amorphous InGaZnO₄": {"HSE06": ["0", "−1"], "HISS": ["0", "−1"], "TASK": ["0", "−1"], "r²SCAN": ["0", "−1"]}, "charge_transition_levels": [{"charges": "0/−1", "eV": {"HSE06": 1.57, "HISS": 2.16, "TASK": 0.57, "r²SCAN": 0.67}, "against amorphous InGaZnO₄": {"in the gap": ["HSE06", "HISS", "TASK", "r²SCAN"]}, "in_HSE06": {"both_charges_can_be_the_lowest": true, "mass_weighted_distortion_angstrom_root_u": 3.9, "from the edges of amorphous InGaZnO₄, eV": {"over_valence": 1.57, "under_conduction": 1.05}, "from the edges of amorphous SiO₂, eV": {"over_valence": 2.08, "under_conduction": 5.4}, "at the fixed atoms of charge 0": {"vertical_level_eV": 3.01, "relaxation_energy_eV": 1.44}, "at the fixed atoms of charge −1": {"vertical_level_eV": 0.36, "relaxation_energy_eV": 1.21}, "eV in a cell of twice the area": 1.57}}], "charge_states": [{"charge": "0", "formation_energy_eV": {"HSE06": 5.6, "HISS": 5.75, "r²SCAN": 5.49}, "in_HSE06": {"net_spin_moment_mu_B": 1, "atoms": [{"atom": "Ga246", "bonds_angstrom": {"O200": 1.75, "O194": 1.801, "O105": 1.829, "O107": 1.887}, "bond_angles_degrees": [93.8, 99.3, 108.5, 113.4, 119.1, 120.5], "iao_charge": 1.16}, {"atom": "O107", "bonds_angstrom": {"Ga246": 1.887, "In30": 2.122}, "bond_angles_degrees": [118.7], "iao_charge": -0.39, "iao_charge_in_the_clean_stack": -0.91}], "new_bonds_angstrom": {"O105–Ga246": 1.83, "O107–Ga246": 1.89, "O194–Ga246": 1.8, "O200–Ga246": 1.75}, "largest_move_of_a_host_atom_angstrom": {"within 5 Å": 0.46, "beyond": 0.17}, "hirshfeld_spins": {"O107": 0.88}, "hyperfine_couplings_MHz": [{"atom": "O107", "isotope": "O-17", "isotropic": -45.8, "principal_values": [-323.9, 92.0, 94.4]}, {"atom": "In30", "isotope": "In-115", "isotropic": -131.8, "principal_values": [-139.9, -130.4, -125.0]}, {"atom": "Ga246", "isotope": "Ga-69", "isotropic": -89.9, "principal_values": [-92.4, -90.8, -86.6]}, {"atom": "O244", "isotope": "O-17", "isotropic": -16.4, "principal_values": [-27.7, -10.8, -10.7]}], "localised_orbitals": [{"eV": 2.31, "spin": "down", "filling": 0.0, "share_on_the_near_atoms": 0.96, "largest_shares": {"O107": 0.83}}], "included_correction_for_periodic_images_eV": 0.0, "near_atoms_angstrom": {"Ga246": [0.0, 0.0, 0.0], "O200": [-0.43, 0.58, 1.59], "O194": [-0.45, 0.94, -1.47], "O105": [1.77, -0.1, -0.46], "O107": [-0.45, -1.83, -0.11], "Zn56": [1.44, 1.09, -2.21], "Si144": [-1.88, 0.73, 2.23], "Si174": [2.79, -1.34, -0.63], "O244": [2.03, -2.74, -0.3], "In30": [-1.12, -2.6, -1.97], "Ga1": [-1.3, 2.39, -2.23], "O137": [-2.85, 1.67, 1.34], "O101": [-2.72, -0.65, 2.28], "O135": [-3.55, -1.16, -0.25], "O176": [-2.46, -1.09, -2.65], "O123": [0.54, -2.15, -3.19], "O67": [0.54, 2.7, -2.97]}}, "change of HSE06's formation energy in a cell of twice the area, eV": -0.01}, {"charge": "−1", "formation_energy_eV": {"HSE06": 7.17, "HISS": 7.92, "r²SCAN": 6.17}, "in_HSE06": {"net_spin_moment_mu_B": 0, "atoms": [{"atom": "Ga246", "bonds_angstrom": {"O107": 1.755, "O200": 1.788, "O194": 1.844, "O105": 1.873}, "bond_angles_degrees": [91.0, 111.4, 111.7, 111.7, 113.4, 115.8], "iao_charge": 1.12}], "new_bonds_angstrom": {"O105–Ga246": 1.87, "O107–Ga246": 1.75, "O194–Ga246": 1.84, "O200–Ga246": 1.79}, "largest_move_of_a_host_atom_angstrom": {"within 5 Å": 0.32, "beyond": 0.14}, "localised_orbitals": [{"eV": 0.84, "spin": "both", "filling": 1.0, "share_on_the_near_atoms": 0.75, "largest_shares": {"O107": 0.48, "O194": 0.1}}, {"eV": 1.06, "spin": "both", "filling": 1.0, "share_on_the_near_atoms": 0.93, "largest_shares": {"O107": 0.75}}], "included_correction_for_periodic_images_eV": 0.1, "near_atoms_angstrom": {"Ga246": [-0.07, -0.1, -0.04], "O200": [-0.4, 0.78, 1.48], "O105": [1.75, -0.1, -0.47], "O194": [-0.45, 0.94, -1.52], "O107": [-0.74, -1.72, -0.06], "Zn56": [1.44, 1.08, -2.17], "Si144": [-1.82, 0.76, 2.17], "Si174": [2.78, -1.32, -0.61], "In30": [-1.07, -2.59, -1.79], "O244": [2.11, -2.75, -0.26], "O101": [-2.6, -0.66, 2.22], "Ga1": [-1.29, 2.39, -2.23], "O137": [-2.9, 1.67, 1.37], "O176": [-2.48, -1.09, -2.68], "O135": [-3.65, -1.14, -0.26], "O123": [0.55, -2.15, -3.18], "O67": [0.56, 2.73, -2.95]}}, "change of HSE06's formation energy in a cell of twice the area, eV": -0.01}], "to_add_to_HSE06's_formation_energies_eV": {"with Si from amorphous SiO₂ that is in equilibrium with the element O": -8.58}, "HSE06's levels beyond that range, without the electronic search, eV": {"+1/0": -0.83}, "charges_tried_and_not_held": {"r²SCAN": {"+3": "a hole lay in the stack's own filled states, wholly or in part", "+2": "a hole lay in the stack's own filled states, wholly or in part"}}, "agreement_of_the_functionals": {"formation_energies_of_one_sign": "2 of 2"}, "run_times": ["r²SCAN relaxation in our DFT code, 17 runs (245 atoms): 102 to 1,164 s each on 16 vCPUs (AMD EPYC, Intel Xeon).", "search of the defect's forms with the learned potential PET-MAD, 2 runs (245 atoms): 167 to 291 s each on 16 vCPUs (AMD EPYC, Intel Xeon).", "r²SCAN single point with a search for lower states in our DFT code, 3 runs (245 atoms): 126 to 283 s each on 16 vCPUs (AMD EPYC, Intel Xeon).", "r²SCAN rough single points on the proposed forms in our DFT code, 4 runs (245 atoms): 44 to 228 s each on 16 vCPUs (AMD EPYC, AMD EPYC 9755, Intel Xeon, Intel Xeon 6975P-C).", "relaxations with a learned potential, and not DFT, 4 runs (245 atoms): 8 to 17 s each on one shared H100.", "HSE06 relaxation in our DFT code (245 atoms): 22 s on one H200.", "HSE06 single point with a search for lower states in our DFT code (245 atoms): 39 s on one H200.", "HSE06 relaxation in our DFT code (245 atoms): 605 s on 32 vCPUs (AMD EPYC).", "HSE06 relaxation in our DFT code, 2 runs (245 atoms): 339 to 3,591 s each on 16 vCPUs (AMD EPYC, Intel Xeon).", "HSE06 single point with a search for lower states in our DFT code, 4 runs (245 atoms): 37 to 84 s each on one H100.", "HISS single point with a search for lower states in our DFT code, 2 runs (245 atoms): 54 to 75 s each on one H100.", "HISS single point with a search for lower states in our DFT code (245 atoms): 61 s on one H200.", "TASK single point with a search for lower states in our DFT code, 2 runs (245 atoms): 13 to 15 s each on one H100.", "TASK single point with a search for lower states in our DFT code (245 atoms): 119 s on 16 vCPUs (AMD EPYC).", "HSE06 relaxation in our DFT code, 3 runs (490 atoms): 27 to 93 s each on one H100."]}